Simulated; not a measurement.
{"material": "amorphous Ga₁₅Te₇₃.₁S₁₁.₉", "family": "chalcogenide glasses", "design": {"Ge": 0, "As": 0, "Sb": 0, "Si": 0, "Ga": 15, "chalcogens": {"Te": 86, "S": 14}}, "nominal_atomic_percent": {"Ga": 15, "Te": 73.1, "S": 11.9}, "method": "A learned potential (a NEP fitted to r²SCAN-D3) cooled 16 melts of about 400 atoms from 1400 K at 0.5 K/ps in LAMMPS. The melts were cooled under 0.1 GPa, which was then released. The densities and neighbours are the potential's, at 300 K, over the 16 that stayed amorphous. The mean coordination counts an atom's neighbours, which lie within 1.18 times the sum of the covalent radii. The neighbours are counted in the same way. The rest are means over small cells, which the potential quenched faster. r²SCAN-D3 in the DFT code relaxed the atoms without spin, in a cell whose volume the potential had set, and HSE06 was run on the result. A gap lies between a cell's highest filled and lowest empty levels at Γ. The gap without tail states leaves about four orbitals per hundred atoms out of each band. The formation energy is from the elements' crystals, with no correction. The quench is many orders of magnitude faster than any real melt's, and the glass has no hydrogen or pores, so a deposited film may be denser or lighter. This composition may crystallise or unmix when it is really melted. In tests r²SCAN-D3 lowered the potential's resting cells by 20 to 75 meV/atom, so the potential's structures are approximate.", "check_against_measurements": {"summary": "This method's density was compared with 44 bulk chalcogenide glasses. It was 5% low on average and 12% low at worst, and a change between any two was off by 4.4% (root mean square). Between like glasses of one series it did no better than keeping the volume of an atom constant. The error follows the composition, for a reason that is unchecked. Ge–As–Se glasses with at most 25% Ge and at least 60% Se were 6 to 10% too light and GeS₂ 12%, while selenides with 33 to 40% Ge were within 2%, glasses with Ga within about 3%, and tellurides 0 to 5% too light. The number density is the same quantity over the known mean mass, so it has the same errors. No deposited film was compared, and nor was any gap, formation energy or coordination number.", "properties": {"density": {"bar": "met", "least_change_taken_as_resolved": "13%"}, "number density": {"bar": "met", "least_change_taken_as_resolved": "13%"}}}, "density_g_per_cm3": {"mean": 5.31, "standard_error": 0.005}, "atoms_per_nm3": {"mean": 29.734, "standard_error": 0.029}, "mean_coordination": {"mean": 2.655, "standard_error": 0.008}, "formation_energy_ev_per_atom": {"mean": -0.114, "standard_error": 0.004}, "r2scan_gap_ev": {"mean": 0.365, "standard_error": 0.091}, "r2scan_gap_without_tail_states_ev": {"mean": 0.97, "standard_error": 0.025}, "hse06_gap_ev": {"mean": 0.533, "standard_error": 0.126}, "hse06_gap_without_tail_states_ev": {"mean": 1.286, "standard_error": 0.025}, "each_glass_density_g_per_cm3": [5.276, 5.321, 5.303, 5.323, 5.329, 5.304, 5.311, 5.33, 5.318, 5.28, 5.291, 5.279, 5.323, 5.354, 5.299, 5.32], "neighbours": {"Ga": {"S": {"number": 2.021, "distance_angstrom": 2.318}, "Te": {"number": 1.977, "distance_angstrom": 2.638}}, "S": {"Ga": {"number": 2.546, "distance_angstrom": 2.318}, "Te": {"number": 0.031, "distance_angstrom": 2.515}}, "Te": {"Ga": {"number": 0.406, "distance_angstrom": 2.638}, "S": {"number": 0.005, "distance_angstrom": 2.515}, "Te": {"number": 1.982, "distance_angstrom": 2.902}}}, "small_cells": {"asked": 6, "relaxed": 6, "with_hse06": 6, "whose_relaxation_ended_early": 0, "with_crystalline_order": 0}, "run_times": ["a learned potential's quench at 0.5 K/ps in LAMMPS, 4 melts to a run, 4 runs (399 to 401 atoms): 6,390 to 7,494 s each on 4 vCPUs (AMD EPYC).", "a learned potential's quench of 6 small cells in LAMMPS (81 atoms): 294 s on 4 vCPUs (AMD EPYC).", "r²SCAN-D3 relaxation, 6 runs (79 to 81 atoms): 417 to 744 s each on 16 vCPUs (AMD EPYC, Intel Xeon).", "r²SCAN-D3 single point, 6 runs (79 to 81 atoms): 9 to 40 s each on 16 vCPUs (AMD EPYC, Intel Xeon).", "HSE06 single point, 6 runs (79 to 81 atoms): 26 to 56 s each on 16 vCPUs (AMD EPYC)."]}